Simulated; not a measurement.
{"formula": "BAs", "crystal": "BAs", "space_group": "F-43m", "property": "how much a point defect lowers the lattice thermal conductivity", "of": {"defect": "In on B's site", "site": "4a (0, 0, 0)", "charge": 0, "unpaired_electrons": 0, "guest's_distance_from_that_site_in_r²SCAN_Å": 0.0, "masses_amu": {"In": 114.8, "B": 10.8}, "1e20_per_cm3_as_percent_of_the_atoms": 0.14}, "series": ["Defects on B's site in BAs, at a charge of 0, as scatterers of heat", "In on B's site in BAs, at each charge, as a scatterer of heat", "In on B's site in different crystals, at a charge of 0, as a scatterer of heat"], "method": {"programs": "VASP 6.6.1 for the forces, phono3py 4.13 for three-phonon scattering and the Boltzmann equation, FourPhonon 1.3 for four-phonon scattering, and our own scripts for the sum over the three lowest branches, isotope scattering (by Tamura's formula), relaxations, force constants and T-matrix", "steps": ["The defect's spin and starting structure were taken from a separate search of ours in VASP, among several structures. By that search's energies in r²SCAN, set against HSE06's band edges, this is its stable charge for Fermi levels from 0 to 1.83 eV above the valence-band top, in a gap of 1.83 eV.", "It was relaxed in r²SCAN in supercells of 64 and 216 sites, and from r²SCAN's structure in HSE06 and in PBEsol in 64, each at that method's own lattice constants. Since one k-point can distort a defect in the small supercell, r²SCAN relaxed it there with 4 symmetric ones, and the force that one alone then leaves was taken out of the other two methods' relaxations. Its distances and stretching constants are given for the large supercell in r²SCAN, and for the small one in the other two.", "In each of those, force constants were calculated for the guest and its first neighbours, and for any far-moved or spin-bearing atoms and their neighbours, by moves of ±0.02 Å, with symmetry used for equivalent atoms. In r²SCAN's small supercell that was done for the nearest 17 atoms, out to about the second neighbours, and every method takes the outer ones' part from there. HSE06 and PBEsol take the change from the small supercell to the large one from r²SCAN. Further out, to about 9 Å, the change in the force constants comes from the defect's strain and the pure crystal's third-order constants.", "Each phonon's rate of scattering is the T-matrix's, which holds to all orders for one defect in an endless crystal (after Mingo and others, 2010). It's averaged over the defect's orientations, multiplied by the concentration, and added to the phonon's other rates. A rate that is given for a frequency is a weighted mean over the phonons within about 12% of it, each scaled to it as the fourth power (or within about 20% and as the square, for the pure crystal's). So near a sharp resonance it can be far from the rate at that very frequency. Mass and bonds interfere, so their separate parts don't add up to the whole. A resonance here is a frequency at which one scattering channel's phase shift rises through an odd multiple of π/2, where that channel scatters as strongly as it can. It may be sharp or very broad, and is counted only if the shift goes on by at least 0.1π before it falls back. The shifts are found with the crystal's spectrum smoothed over about 0.2% of its highest frequency, so a resonance that needs a sharper feature of that spectrum, such as a flat band's edge, isn't counted. In 200 tests on coarser grids of frequencies and wavevectors, 96% gave the same result within 3%. In the others the lowest resonance moved by up to 60%, or was found on only one grid.", "The pure crystal was relaxed in each method, at 0 K and with no thermal expansion. HSE06's was relaxed in r²SCAN with the hybrid's change in the forces and stress added, as found in a supercell of 64 atoms.", "Its harmonic force constants come from moving each atom by ±0.02 Å, in r²SCAN in a supercell of 216 atoms. HSE06's and PBEsol's are those, plus the method's own difference from r²SCAN in 64 atoms. Each supercell has one k-point, away from Γ, and a cutoff of 420 eV. The dipoles' long-range part has VASP's Born charges in PBEsol, and the electronic permittivity in r²SCAN from our DFT code.", "Its third- and fourth-order constants were fitted to the forces in small, randomly shaken supercells, in r²SCAN and in PBEsol. HSE06 has no fit of its own. It takes r²SCAN's, with the third order multiplied by 1.04, the ratio of the two methods' cubic forces in one shaken supercell.", "The conductivity is the lattice's alone, with three-phonon, four-phonon and natural isotope scattering, and is a mean over directions unless one is named. Relaxation times were summed over a mesh of 29,791 wavevectors, except in the three lowest branches, which our own script summed over 6,000 distinct ones that crowd towards Γ. There the three- and four-phonon rates are interpolated, with the three-phonon ones near Γ calculated on meshes two and four times as fine. For longer waves than were calculated, both are taken to fall as the square of the frequency. What the full solution of the Boltzmann equation adds to the relaxation times' result was taken from a mesh of 9,261 wavevectors, and the tunnelling between branches was added."], "known_error": "This method missed our pass mark against measurements at 300 K. For 11 impurities that give few free carriers, r²SCAN's added thermal resistivity is typically off by a factor of 1.6, either way, where the mark was 1.5. The worst three are off by 2.5 to 3, and the conductivity itself typically by 22%. Of 21 pairs of their samples that differ clearly, 15 are in the right order. A twelfth impurity gave no result. The change in the force constants is cut off beyond the nearest atoms, in every method alike. Against r²SCAN's own forces for a frozen sound wave, on ten dopants, that put the bonds' part of the scattering off by about 10% in the middle of the acoustic band, and by a typical factor of 1.5 (2.7 at worst) at the lowest frequencies tested, either way. Against published calculations of 12 defects, r²SCAN's added resistivity is within 40% for nine. For three shallow dopants it's about two to four times smaller than theirs, which we haven't explained."}, "results": {"r²SCAN": {"mean_conductivity_at_300_K_W_per_m_K": {"pure": 1450, "1e17 per cm³": 1410, "1e18 per cm³": 1170, "1e19 per cm³": 508, "1e20 per cm³": 124, "1e21 per cm³": 35.0}, "defects_per_cm3_that_lower_it_by": {"a tenth": 4.6e+17, "half": 4.9e+18}, "with_1e20_defects_per_cm3": {"fall_at_300_K_percent": 91, "added_thermal_resistivity_at_300_K_m_K_per_kW": 7.4, "conductivity_at_300_K_with_part_of_the_scattering_W_per_m_K": {"the change of mass alone": 141, "the change of the bonds alone": 165}, "other_conductivities_W_per_m_K": {"at 200 K": {"pure": 2620, "with_defects": 157}, "at 400 K": {"pure": 882, "with_defects": 108}, "at 600 K": {"pure": 435, "with_defects": 88.4}, "with boundaries that limit free paths to 20 nm, at 300 K": {"pure": 24.7, "with_defects": 17.8}, "with boundaries that limit free paths to 100 nm, at 300 K": {"pure": 111, "with_defects": 44.0}, "with boundaries that limit free paths to 1000 nm, at 300 K": {"pure": 617, "with_defects": 78.3}}, "below_which_half_of_the_heat_is_carried_by_relaxation_times_at_300_K": {"frequency_THz": {"pure": 5.7}, "free_path_nm": {"pure": 870}}, "mean_scattering_rates_of_phonons_at_300_K_per_ns": {"1.5 THz": {"by_the_defects": 1.0, "by_their_mass_alone": 0.55, "by_their_bonds_alone": 0.2, "in_the_pure_crystal": 3.8}, "2 THz": {"by_the_defects": 6.2, "by_their_mass_alone": 2.3, "by_their_bonds_alone": 0.72, "in_the_pure_crystal": 7.9}, "3 THz": {"by_the_defects": 300, "by_their_mass_alone": 31, "by_their_bonds_alone": 6.3, "in_the_pure_crystal": 8.1}, "4 THz": {"by_the_defects": 63, "by_their_mass_alone": 130, "by_their_bonds_alone": 100, "in_the_pure_crystal": 4.7}, "6 THz": {"by_the_defects": 67, "by_their_mass_alone": 35, "by_their_bonds_alone": 64, "in_the_pure_crystal": 3.8}, "8 THz": {"by_the_defects": 49, "by_their_mass_alone": 48, "by_their_bonds_alone": 36, "in_the_pure_crystal": 9.2}}}, "lowest_resonance": {"frequency_THz": 2.9}, "the_guest's_neighbours": [{"to": "4 As", "distance_Å": 2.42, "stretching_constant_eV_per_Å2": 12.7}], "B's_neighbours_in_the_pure_crystal": [{"to": "4 As", "distance_Å": 2.07, "stretching_constant_eV_per_Å2": 8.2}], "principal_stiffnesses_against_moving_that_atom_alone_eV_per_Å2": {"In": [17.9, 17.9, 17.9], "B in the pure crystal": [16.8, 16.8, 16.8]}}, "HSE06": {"mean_conductivity_at_300_K_W_per_m_K": {"pure": 1620, "1e17 per cm³": 1580, "1e18 per cm³": 1290, "1e19 per cm³": 540, "1e20 per cm³": 130, "1e21 per cm³": 36.1}, "defects_per_cm3_that_lower_it_by": {"a tenth": 4.2e+17, "half": 4.5e+18}, "with_1e20_defects_per_cm3": {"fall_at_300_K_percent": 92, "added_thermal_resistivity_at_300_K_m_K_per_kW": 7.1, "conductivity_at_300_K_with_part_of_the_scattering_W_per_m_K": {"the change of mass alone": 151, "the change of the bonds alone": 174}, "other_conductivities_W_per_m_K": {"at 200 K": {"pure": 2810, "with_defects": 166}, "at 400 K": {"pure": 1010, "with_defects": 113}, "at 600 K": {"pure": 505, "with_defects": 93.5}, "with boundaries that limit free paths to 20 nm, at 300 K": {"pure": 25.3, "with_defects": 18.2}, "with boundaries that limit free paths to 100 nm, at 300 K": {"pure": 114, "with_defects": 45.4}, "with boundaries that limit free paths to 1000 nm, at 300 K": {"pure": 657, "with_defects": 81.4}}, "below_which_half_of_the_heat_is_carried_by_relaxation_times_at_300_K": {"frequency_THz": {"pure": 5.8}, "free_path_nm": {"pure": 960}}, "mean_scattering_rates_of_phonons_at_300_K_per_ns": {"1.5 THz": {"by_the_defects": 0.99, "by_their_mass_alone": 0.52, "by_their_bonds_alone": 0.21, "in_the_pure_crystal": 3.2}, "2 THz": {"by_the_defects": 6.1, "by_their_mass_alone": 2.1, "by_their_bonds_alone": 0.73, "in_the_pure_crystal": 6.8}, "3 THz": {"by_the_defects": 300, "by_their_mass_alone": 28, "by_their_bonds_alone": 6.3, "in_the_pure_crystal": 7.6}, "4 THz": {"by_the_defects": 62, "by_their_mass_alone": 130, "by_their_bonds_alone": 110, "in_the_pure_crystal": 4.7}, "6 THz": {"by_the_defects": 70, "by_their_mass_alone": 36, "by_their_bonds_alone": 67, "in_the_pure_crystal": 3.5}, "8 THz": {"by_the_defects": 50, "by_their_mass_alone": 43, "by_their_bonds_alone": 35, "in_the_pure_crystal": 8.4}}}, "lowest_resonance": {"frequency_THz": 2.9}, "the_guest's_neighbours": [{"to": "4 As", "distance_Å": 2.4, "stretching_constant_eV_per_Å2": 13.7}], "B's_neighbours_in_the_pure_crystal": [{"to": "4 As", "distance_Å": 2.06, "stretching_constant_eV_per_Å2": 8.9}], "principal_stiffnesses_against_moving_that_atom_alone_eV_per_Å2": {"In": [18.3, 18.3, 18.3], "B in the pure crystal": [17.8, 17.8, 17.8]}}, "PBEsol": {"mean_conductivity_at_300_K_W_per_m_K": {"pure": 1250, "1e17 per cm³": 1220, "1e18 per cm³": 1050, "1e19 per cm³": 497, "1e20 per cm³": 128, "1e21 per cm³": 35.0}, "defects_per_cm3_that_lower_it_by": {"a tenth": 5.8e+17, "half": 6.2e+18}, "with_1e20_defects_per_cm3": {"fall_at_300_K_percent": 90, "added_thermal_resistivity_at_300_K_m_K_per_kW": 7.0, "conductivity_at_300_K_with_part_of_the_scattering_W_per_m_K": {"the change of mass alone": 146, "the change of the bonds alone": 168}, "other_conductivities_W_per_m_K": {"at 200 K": {"pure": 2250, "with_defects": 162}, "at 400 K": {"pure": 770, "with_defects": 110}, "at 600 K": {"pure": 382, "with_defects": 89.1}, "with boundaries that limit free paths to 20 nm, at 300 K": {"pure": 24.3, "with_defects": 17.7}, "with boundaries that limit free paths to 100 nm, at 300 K": {"pure": 108, "with_defects": 44.4}, "with boundaries that limit free paths to 1000 nm, at 300 K": {"pure": 569, "with_defects": 80.1}}, "below_which_half_of_the_heat_is_carried_by_relaxation_times_at_300_K": {"frequency_THz": {"pure": 5.4}, "free_path_nm": {"pure": 840}}, "mean_scattering_rates_of_phonons_at_300_K_per_ns": {"1.5 THz": {"by_the_defects": 1.3, "by_their_mass_alone": 0.62, "by_their_bonds_alone": 0.24, "in_the_pure_crystal": 3.5}, "2 THz": {"by_the_defects": 10, "by_their_mass_alone": 2.6, "by_their_bonds_alone": 0.87, "in_the_pure_crystal": 7.3}, "3 THz": {"by_the_defects": 140, "by_their_mass_alone": 41, "by_their_bonds_alone": 9.8, "in_the_pure_crystal": 6.9}, "4 THz": {"by_the_defects": 71, "by_their_mass_alone": 95, "by_their_bonds_alone": 120, "in_the_pure_crystal": 4.9}, "6 THz": {"by_the_defects": 61, "by_their_mass_alone": 31, "by_their_bonds_alone": 53, "in_the_pure_crystal": 4.0}, "8 THz": {"by_the_defects": 44, "by_their_mass_alone": 39, "by_their_bonds_alone": 34, "in_the_pure_crystal": 11}}}, "lowest_resonance": {"frequency_THz": 2.7}, "the_guest's_neighbours": [{"to": "4 As", "distance_Å": 2.4, "stretching_constant_eV_per_Å2": 12.8}], "B's_neighbours_in_the_pure_crystal": [{"to": "4 As", "distance_Å": 2.07, "stretching_constant_eV_per_Å2": 8.4}], "principal_stiffnesses_against_moving_that_atom_alone_eV_per_Å2": {"In": [17.0, 17.0, 17.0], "B in the pure crystal": [16.6, 16.6, 16.6]}}}, "agreement": "At 300 K, 1e20 of these defects per cm³ lower the mean conductivity by 91% in r²SCAN, 92% in HSE06 and 90% in PBEsol. So the methods agree closely on the added resistivity, whose largest value is 1.05 times the smallest. Beside that of the B that it replaces, the guest's mean stiffness is 6% higher in r²SCAN, 2% higher in HSE06 and 3% higher in PBEsol. In every method the changes of mass and of the bonds scatter about equally. The lowest resonance is at 2.9 THz in r²SCAN, 2.9 THz in HSE06 and 2.7 THz in PBEsol.", "structure": {"host": {"cell_in_Å": {"r²SCAN": {"a": 4.787}, "HSE06": {"a": 4.768}, "PBEsol": {"a": 4.778}}, "sites_in_r²SCAN": [["B", "4a", 0.0, 0.0, 0.0], ["As", "4c", 0.25, 0.25, 0.25]], "starting_structure": "a measured one from the Crystallography Open Database"}, "the_guest's_place_in_r²SCAN_as_fractions_of_the_cell": [0.0, 0.0, 0.0], "nearby_atoms_in_r²SCAN_in_Å_from_the_guest_with_x_along_a_and_y_in_the_plane_of_a_and_b": [["In", 0.0, 0.0, 0.0], ["As", 1.4, 1.4, 1.39], ["As", -1.39, -1.39, 1.39], ["As", -1.39, 1.4, -1.4], ["As", 1.4, -1.39, -1.4], ["B", -2.46, -2.46, 0.01], ["B", -0.01, -2.46, 2.46], ["B", -2.46, -0.01, 2.46], ["B", 2.46, 2.46, 0.01], ["B", -2.46, 0.01, -2.46], ["B", -0.01, 2.46, -2.46], ["B", 2.46, 0.01, 2.46], ["B", 2.46, -2.46, -0.01], ["B", 0.01, -2.46, -2.46], ["B", 2.46, -0.01, -2.46], ["B", -2.46, 2.46, -0.01], ["B", 0.01, 2.46, 2.46]]}, "notes": {"on all the methods": ["These values are for this defect alone, spread at random, with no clusters or precipitates. The higher concentrations may be far more than the crystal can dissolve.", "Spin–orbit coupling is left out.", "In r²SCAN, the added resistivity at 1e20 per cm³ changes by 4.6% without the finest mesh of wavevectors, by relaxation times, and by 1.6% if the second neighbours' own force constants come from the strain alone.", "In the small supercell, one k-point leaves a force of up to 0.12 eV/Å in r²SCAN on the structure that was relaxed with several. So the defect feels its periodic images strongly there, and the other methods' differences from r²SCAN are less sure.", "The pure crystal's own force constants and scattering rates were calculated once beforehand, in 80 core-hours, which the runs below leave out."]}, "run_times": ["r²SCAN relaxation in VASP, 2 runs (64 to 216 atoms): 234 to 392 s each on 32 vCPUs (AMD EPYC).", "r²SCAN relaxation in VASP (64 atoms): 53 s on 16 vCPUs (AMD EPYC).", "r²SCAN force constants in VASP (64 atoms): 373 s on 16 vCPUs (AMD EPYC).", "the change in the force constants, and the supercell's stability, 4 runs: 2 to 3 s each on 4 vCPUs (Intel Xeon).", "r²SCAN force constants in VASP (216 atoms): 763 s on 32 vCPUs (Intel Xeon).", "the T-matrix, and the Boltzmann equation in phono3py, 3 runs: 272 to 458 s each on 16 vCPUs (AMD EPYC, Intel Xeon).", "the scattering's phase shifts, for any resonances, 3 runs: 54 to 91 s each on 16 vCPUs (AMD EPYC, Intel Xeon).", "HSE06 relaxation in VASP (64 atoms): 203 s on 16 vCPUs (AMD EPYC).", "HSE06 force constants in VASP (64 atoms): 1,003 s on 16 vCPUs (AMD EPYC).", "PBEsol relaxation in VASP (64 atoms): 31 s on 16 vCPUs (AMD EPYC).", "PBEsol force constants in VASP (64 atoms): 82 s on 16 vCPUs (Intel Xeon)."]}